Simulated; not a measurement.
{"formula": "Pb4Zr3TiO12", "space_group": "I4mm", "property": "thermal expansion", "method": {"name": "harmonic phonons by finite displacements in r²SCAN", "program": "Our DFT code for the forces and phonopy 4.13 for the interpolation, with our own scripts for the force constants and sums", "known_error": "In our tests of r²SCAN, 11 of 136 crystals with a measured structure had an imaginary mode, and in 7 crystals whose lowest mode was at 20i to 73i cm⁻¹, VASP's lay within 9 cm⁻¹ of it."}, "notes": ["The vibrations are calculated without spin–orbit coupling, which can shift them with such heavy atoms.", "The remaining notes are on the crystal's structure and ground state.", "The gap in r²SCAN is typically 20 to 30% too narrow, by our tests.", "With spin–orbit coupling a gap in r²SCAN is usually too narrow, so it needn't be nearer the real one than the gap without."], "caution": "Some of these results are doubtful; see the notes after them.", "values": {"mean_linear_expansion_at_300_K_1e-6_per_K": null}, "structure": {"cell": {"a": 8.148, "c": 8.56}, "sites": [["Pb", "8c", 0.2385, 0.2385, 0], ["Zr", "2a", 0, 0, 0.2901], ["Zr", "4b", 0, 0.5, 0.2836], ["Ti", "2a", 0, 0, 0.774], ["O", "2a", 0, 0, 0.0598], ["O", "2a", 0, 0, 0.57], ["O", "4b", 0, 0.5, 0.0535], ["O", "8d", 0.2405, 0, 0.8204], ["O", "8d", 0.2511, 0, 0.3276]], "relaxed_in": "r²SCAN", "starting_structure": "an ordered model of a disordered alloy, made by putting other elements into a structure from the Materials Project or the Crystallography Open Database and relaxing it with the learned potential PET-OMat"}, "ground_state": {"method": "r²SCAN", "program": "our DFT code", "energy_above_hull_meV_per_atom": 40, "magnetic_order": "none"}, "notes_on_the_results": {"notes": ["No expansion was calculated, since the quasi-harmonic approximation needs every phonon to be real.", "There are imaginary modes at 3 of the 4 wavevectors that were calculated. The lowest calculated mode is 60i cm⁻¹ at Γ. It has 68% of its kinetic energy on O and 26% on Pb, and moves the atoms mostly perpendicular to c. O moves furthest. So the crystal would distort at 0 K, unless zero-point motion prevents it. Heat can make such a structure stable, which harmonic phonons can't show.", "The remaining notes are on the crystal's structure and ground state.", "Another structure of this formula, one from the Materials Project in space group Pm, lies 9 meV per atom below the crystal."]}, "run_times": {"this_property": ["Our DFT code, r²SCAN single point (20 atoms, 4×4×4 k-mesh): 22 s on 4 vCPUs (AMD EPYC).", "Our DFT code, r²SCAN single point, 90 runs: from 9 s (20 atoms, 4×4×4 k-mesh) to 31 s (40 atoms, 32 k-points) on 16 vCPUs (AMD EPYC), summing to 32 min.", "Our DFT code, r²SCAN DFPT permittivity and Born charges with their ground state (20 atoms, 4×4×4 k-mesh, further k-points of its own for the field's response): 22 s on 16 vCPUs (AMD EPYC).", "phonopy, phonon spectrum and thermal properties from given force constants (20 atoms): 5 s on 4 vCPUs (Intel Xeon).", "phonopy, phonon density of states from given force constants (20 atoms): 2 s on 4 vCPUs (AMD EPYC).", "Together these used 8.6 vCPU-hours."]}}